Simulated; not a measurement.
{"formula": "Sc2PdCu", "space_group": "P4/mmm", "property": "surface energy and work function", "of": {"face": "(0 0 1)", "terminations": ["Cu, with Sc at 1.60 Å beneath it as cut", "Sc, with Pd at 1.66 Å beneath it as cut"]}, "method": {"name": "r²SCAN on a slab", "program": "dft", "known_error": "In our r²SCAN tests, work functions were 0.2 eV too low on average and up to 0.7 (37 faces of 16 crystals), and five elements' mean surface energies within 21% of measurement; compounds' are untested."}, "notes": ["The surface stress is rough: in our test on one face of a metal, it went from 0.8 to 1.9 N/m with the mesh and the thickness.", "The cut breaks 37.5 Sc–Cu (2.81 Å), 9.4 Pd–Cu (3.27 Å) and 9.4 Sc–Sc (3.20 Å) bonds per nm², for the two new faces together.", "The slab's two sides differ, so its energy and stress are their means, and any pair of numbers is in the order of the terminations.", "The slab is bare and stoichiometric. A learned potential (PET-OMat) chose its cut and starting positions, from which r²SCAN relaxed it, with its middle held. A reconstruction may have been missed, and no other thickness was tried."], "values": {"mean_surface_energy_J_per_m2": 1.73, "work_function_eV": [4.41, 3.44], "mean_tensile_surface_stress_averaged_over_directions_N_per_m": 0.5, "outer_atoms_move_out_from_slab_middle_A": [{"Cu": -0.12}, {"Sc": -0.1}]}, "structure": {"cell": {"a": 3.265, "c": 6.534}, "sites": [["Sc", "2g", 0, 0, 0.2548], ["Pd", "1c", 0.5, 0.5, 0], ["Cu", "1d", 0.5, 0.5, 0.5]], "relaxed_in": "r²SCAN", "starting_structure": "a calculated one from the Alexandria database", "slab": {"atoms": 8, "thickness_A": 13.1, "surface_cell": {"a": 3.26, "b": 3.26, "gamma": 90.0}}}, "ground_state": {"method": "r²SCAN", "program": "dft", "energy_above_hull_meV_per_atom": 2, "magnetic_order": "none"}, "notes_on_the_results": {"notes": ["Another cut of this face gives 1.63 J/m², as the mean of its two sides.", "Another cut of this face gives 1.62 J/m²."]}, "run_times": {"this_property": ["The learned potential PET-OMat, first guess at the structure, which DFT may not use (4 atoms): 9 s on 4 vCPUs (AMD EPYC).", "The learned potential PET-OMat, screening and relaxations of candidate slabs, 4 runs (at most 112 atoms): from 22 s (1 face) to 2.0 min (14 faces) on 16 vCPUs (AMD EPYC), summing to 3.4 min.", "r²SCAN relaxation in a fixed cell, 4 runs (cell with vacuum, 4 steps): from 25 s (16 atoms, 72 k-points) to 78 s (40 atoms, 36 k-points) on 16 vCPUs (Intel Xeon), summing to 3.3 min.", "r²SCAN relaxation in a fixed cell, 2 runs (8 atoms, 144 k-points, cell with vacuum): 50 s (4 steps) and 57 s (5 steps) on 4 vCPUs (Intel Xeon).", "r²SCAN single point, 5 runs: from 11 s (8 atoms, 1,530 k-points) to 1.9 min (28 atoms, 102 k-points, cell with vacuum) on 16 vCPUs, summing to 5.2 min.", "r²SCAN single point, 6 runs: from 25 s (4 atoms, 2,890 k-points) to 59 s (8 atoms, 1,700 k-points) on 4 vCPUs (Intel Xeon), summing to 4.5 min.", "Together these used 3.6 vCPU-hours.", "These runs were for 6 cuts of its faces together."]}}